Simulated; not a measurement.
{"formula": "CrCoNiGa", "space_group": "F-43m", "property": "Bader charges", "method": {"name": "r²SCAN, with Bader's analysis of the density", "program": "our DFT code", "known_error": "In our tests on over 100 crystals, our DFT code's and VASP's mean charges of an element differed by 0.01 e in the median, and by about 0.3 e at most, in perchlorates, where our DFT code's match a calculation with all the electrons."}, "notes": ["A Bader charge is not an oxidation state: in a salt it's usually smaller, and in an alloy it also counts how the atoms share the space.", "Our own script averages the atoms' charges, and gives any maximum of the density on a bond between two like atoms of a non-metal or metalloid to those atoms.", "Electrons between the atoms, as in an electride, count as an atom's unless the density has a maximum there.", "The remaining notes are on the crystal's structure and ground state.", "r²SCAN puts the magnetic metals Cr, Fe and Co too low in energy beside many of their compounds, so one that has been made can seem unstable, most of all where that element is among its competing phases.", "r²SCAN can give a metal moments that are too large, or that the real one lacks, and can choose the wrong order."], "values": {"mean_charges_e": {"Cr": 0.74, "Co": -0.36, "Ni": -0.56, "Ga": 0.18}, "mean_basin_volumes_Å3": {"Cr": 10.2, "Co": 12.3, "Ni": 12.6, "Ga": 12.0}}, "structure": {"cell": {"a": 5.733}, "sites": [["Cr", "4a", 0, 0, 0], ["Co", "4c", 0.25, 0.25, 0.25], ["Ni", "4d", 0.75, 0.75, 0.75], ["Ga", "4b", 0.5, 0.5, 0.5]], "relaxed_in": "r²SCAN", "starting_structure": "a calculated one from the Open Quantum Materials Database"}, "ground_state": {"method": "r²SCAN", "program": "our DFT code", "energy_above_hull_meV_per_atom": 32, "magnetic_order": "ferromagnetic"}, "run_times": {"this_property": ["Our DFT code, r²SCAN single point with Bader charges (4 atoms, 16×16×16 k-mesh, spin-polarised): 58 s on 4 vCPUs (AMD EPYC)."]}}